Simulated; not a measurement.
{"formula": "Sr2Ag3Zn2", "space_group": "C2/m", "property": "plasma frequency and Fermi velocity", "method": {"name": "r²SCAN", "program": "The DFT code and BoltzTraP2 26.3.1", "known_error": "In our tests on 28 metals, its plasma frequencies missed the measured ones by 13% in the median and were mostly too high, most of all in the magnets Fe and FeSn, at 1.7 and 2.6 times the measured."}, "notes": ["BoltzTraP2 interpolated the bands from 2732 irreducible k-points. The sums over the Fermi surface are at 300 K, without spin–orbit coupling. The plasma frequency is Drude's, unscreened. All electrons are taken to have one mean free path λ, which isn't calculated. Correlations that make electrons heavier are left out."], "values": {"plasma_frequency_eV": 4.61, "rms_fermi_velocity_1e5_m_per_s": 6.38, "resistivity_times_mean_free_path_1e-16_ohm_m2": 16.0, "lowest_plasma_frequency_eV": 3.71, "highest_plasma_frequency_eV": 5.13, "resistivity_times_mean_free_path_along_best_axis_1e-16_ohm_m2": 13.6, "resistivity_times_mean_free_path_along_worst_axis_1e-16_ohm_m2": 21.2}, "structure": {"cell": {"a": 11.311, "b": 4.247, "c": 7.655, "beta": 115.83}, "sites": [["Sr", "4i", 0.3689, 0, 0.2411], ["Ag", "2a", 0, 0, 0], ["Ag", "4i", 0.1478, 0, 0.427], ["Zn", "4i", 0.3593, 0, 0.7934]], "relaxed_in": "r²SCAN", "starting_structure": "a calculated one from the Alexandria database"}, "ground_state": {"method": "r²SCAN", "program": "dft", "energy_above_hull_meV_per_atom": 58, "magnetic_order": "none"}, "notes_on_the_results": {"notes": ["The plasma frequency is 5.13 eV along b, 4.88 at 17° from the normal to the ab plane and 3.71 at 17° from a, with a root mean square of 4.61. On their own k-mesh, these sums have 0.47 states per eV and atom at the Fermi level.", "The resistivity times λ is 13.6 × 10⁻¹⁶ Ω m² along b, 14.9 at 16° from the normal to the ab plane and 21.2 at 16° from a, with a harmonic mean of 16.0."]}, "run_times": {"this_property": ["r²SCAN single point with band energies, 8 runs (7 atoms, 288 k-points): from 10 s (bands at 128 k-points) to 22 s (bands at 1,366 k-points) on 16 vCPUs (AMD EPYC), summing to 2.1 min.", "BoltzTraP2, band interpolation and Boltzmann transport, 4 runs (7 atoms): from 6 s (4 bands, 128 irreducible k-points) to 47 s (5 bands, 2,732 irreducible k-points) on 4 vCPUs (AMD EPYC), summing to 69 s.", "Together these used 38 vCPU-minutes."]}}